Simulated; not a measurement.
{"formula": "CrMn2Fe5", "space_group": "I4/mmm", "property": "Bader charges", "method": {"name": "r²SCAN, with Bader's analysis of the density", "program": "our DFT code", "known_error": "In our tests on over 100 crystals, our DFT code's and VASP's mean charges of an element differed by 0.01 e in the median, and by about 0.3 e at most, in perchlorates, where our DFT code's match a calculation with all the electrons."}, "notes": ["Sites are numbered by element in the order of the structure's list, and are given only where an element's atoms differ by 0.05 e or more.", "A Bader charge is not an oxidation state: in a salt it's usually smaller, and in an alloy it also counts how the atoms share the space.", "Our own script averages the atoms' charges, and gives any maximum of the density on a bond between two like atoms of a non-metal or metalloid to those atoms.", "Electrons between the atoms, as in an electride, count as an atom's unless the density has a maximum there.", "The remaining notes are on the crystal's structure and ground state.", "r²SCAN puts the magnetic metals Cr, Fe and Co too low in energy beside many of their compounds, so one that has been made can seem unstable, most of all where that element is among its competing phases.", "r²SCAN can give a metal moments that are too large, or that the real one lacks, and can choose the wrong order."], "values": {"mean_charges_e": {"Cr": 0.43, "Mn": 0.19, "Fe": -0.16}, "charges_of_unlike_sites_e": {"Fe1": -0.04, "Fe2": -0.19}, "mean_basin_volumes_Å3": {"Cr": 11.7, "Mn": 11.8, "Fe": 12.7}}, "structure": {"cell": {"a": 5.891, "c": 5.68}, "sites": [["Cr", "2a", 0, 0, 0], ["Mn", "4c", 0, 0.5, 0], ["Fe", "2b", 0, 0, 0.5], ["Fe", "8f", 0.25, 0.25, 0.25]], "relaxed_in": "r²SCAN", "starting_structure": "a calculated one from the Alexandria database"}, "ground_state": {"method": "r²SCAN", "program": "our DFT code", "energy_above_hull_meV_per_atom": 163, "magnetic_order": "ferrimagnetic"}, "run_times": {"this_property": ["Our DFT code, r²SCAN single point with Bader charges (8 atoms, 864 k-points, spin-polarised): 2.5 min on 4 vCPUs (Intel Xeon)."]}}